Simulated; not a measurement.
{"formula": "Sc5SeS5", "space_group": "C2/m", "property": "optical response and colour of a metal", "method": {"name": "r²SCAN", "program": "dft", "known_error": "In our tests on 21 metals, its reflectance near 633 nm missed the measured one by 4 percentage points in the median, but by 19 to 28 in copper, TiN and AuAl₂, and in an earlier test by 38 in VN."}, "notes": ["The spectrum is that of independent particles, without local fields or spin–orbit coupling. The free electrons' damping isn't calculated, but taken as 0.1 eV. The transitions between bands are smeared by 0.1 eV, and their lifetimes, which would smooth peaks and dips, are left out.", "A reflectance is a flat surface's at normal incidence, and the colour is that of its mirror reflection in daylight. They and ε are means over polarisations. The film is free-standing and has that mean ε, and the sunlight is AM1.5G. The sphere is far smaller than the wavelength, and a value for a range is a mean over photon energy. The dip is the lowest clear local minimum from 390 to 750 nm, and its place is only rough.", "The lowest plasmon is taken as the first energy at which ε₁ rises through zero with an ε₂ under 2, or under 5 if that zero is sharp. The strongest peak of energy loss can lie far higher."], "values": {"unscreened_plasma_energy_of_free_electrons_eV": 3.98, "least_unscreened_plasma_energy_over_polarisations_eV": 3.15, "polarisation_of_plasmon_and_onset": "in the direction in which the crystal conducts best", "lowest_plasmon_eV": 1.89, "interband_onset_eV": null, "width_of_clear_window_above_plasmon_eV": 0.0, "reflectance_percent": {"450 nm": 15, "550 nm": 6, "633 nm": 15, "650 nm": 20}, "permittivity_at_633_nm": {"ε1": 0.26, "ε2": 1.6}, "dip_in_reflectance": {"wavelength_nm": 560, "reflectance_percent": 6}, "interband_ε2": {"0.5 eV": 26, "0.75 eV": 18, "1 eV": 6.5, "1.25 eV": 3.6, "1.5 eV": 2.4, "2 eV": 1.4, "3 eV": 1.3, "5 eV": 6.7}, "colour_CIELAB": {"L*": 35, "a*": 20, "b*": -18, "C*": 27}, "sunlight_absorbed_by_an_opaque_piece_percent": 54, "daylight_through_a_10_nm_film_percent": 87, "width_of_hyperbolic_range_eV": 0.0, "absorption_of_a_small_sphere_in_water_um2_per_um3": {"400 to 700 nm": 10, "700 to 1350 nm": 29}, "mean_interband_ε2_from_800_to_2500_nm": 11}, "structure": {"cell": {"a": 11.686, "b": 5.246, "c": 7.414, "beta": 108.2}, "sites": [["Sc", "2a", 0, 0, 0], ["Sc", "4i", 0.3315, 0, 0.6529], ["Sc", "4i", 0.3368, 0, 0.1813], ["Se", "2b", 0, 0.5, 0], ["S", "2d", 0, 0.5, 0.5], ["S", "4i", 0.1654, 0, 0.3316], ["S", "4i", 0.1722, 0, 0.8412]], "relaxed_in": "r²SCAN", "starting_structure": "a calculated one from the Alexandria database"}, "ground_state": {"method": "r²SCAN", "program": "dft", "energy_above_hull_meV_per_atom": 42, "magnetic_order": "none"}, "notes_on_the_results": {"notes": ["The free electrons' plasma energy is 3.98 eV (4.5 along b, 4.1 nearly perpendicular to the ab plane and 3.1 at 8° from a). The plasmon is given for light polarised in the direction in which the crystal conducts best. With the transitions between bands, the lowest plasmon lies at 1.89 eV, where that polarisation's ε₁ rises through zero and ε₂, with the free electrons' part, is 1.3.", "Up to 8 eV, the mean ε₂ of the transitions between bands has a local peak of 7.7 at 5.6 eV. For light polarised in the direction in which the crystal conducts best, the ε₂ of the transitions between bands is already over 1 at 0.3 eV, the lowest energy that is looked at, so no onset is given. But it falls under 1 higher up. Counting only energies below 5 eV, it stays there longest from 2.25 eV, and that stretch ends at 2.96 eV. It is over 1 at the plasmon, so no clear window, in which it would stay under 1, opens there.", "At 633 nm, by axis, ε is −0.08 + 2.1i at 29° from c, 0.28 + 1.5i at 47° from a and 0.56 + 1.3i along b. Depending on the polarisation, the reflectance runs from 10 to 21%, a contrast of 12 points by the unrounded values.", "Between 0.5 and 5 eV, a small sphere of it in water absorbs with its most prominent peak at 1.57 eV, where its cross-section for each volume is 64 μm² per μm³ and ε is −2.9 + 2.0i for the polarisation that absorbs most. The sphere's plasmon needs ε₁ near −3.5 and a small ε₂.", "From 1.89 eV to 1.97 eV, ε₁ is negative for one polarisation and positive for another. But to count as hyperbolic it has to be larger in size than ε₂ in both, and no such range is 0.05 eV wide. Within that stretch it comes nearest at 1.92 eV, where ε is −0.36 + 2.2i at 32° from c and 0.26 + 1.3i along b."]}, "run_times": {"this_property": ["r²SCAN single point with independent-particle optics (11 atoms, 288 k-points, 88 empty bands): 16 min on 16 vCPUs (AMD EPYC)."]}}